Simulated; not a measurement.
{"formula": "Li4Cr3V3O12", "space_group": "P-1", "property": "electric field gradients and quadrupole couplings", "method": {"name": "r²SCAN+U (U = 1 eV on Cr and 1 eV on V)", "program": "dft", "known_error": "In our tests on 74 crystals, none a known magnet or with a U, 83 quadrupole couplings lay typically 10% from the measured ones, but small ones can be far off, and in four salts with nearly degenerate d orbitals Fe's Mössbauer splittings were mostly 1.6 to 3 times too large."}, "notes": ["The gradients are for atoms at rest. Vzz is the tensor's principal value of largest size. A coupling is the size of eQVzz/h, for the isotope's tabulated quadrupole moment Q (Stone, IAEA, INDC(NDS)-0833, 2021). A site's number counts its element's sites in the structure's order.", "The gradients are those of the magnetic state, whose order, uneven filling of the orbitals or slight distortion can give a site a gradient or an asymmetry that the structure's symmetry forbids. Where it makes a site's atoms differ, the largest is given. An NQR line leaves out the hyperfine field of that order, which would split it.", "The remaining notes are on the crystal's structure and ground state.", "In our tests on oxides, the gap in r²SCAN with a U missed measured ones by 0.5 eV on average, and was about as often too wide as too narrow.", "r²SCAN+U can choose the wrong magnetic order, or give one to a crystal that really has none."], "caution": "Some of these results are doubtful; see the notes after them.", "values": {"sites": {"Li1": {"Vzz_1e21_V_per_m2": 0.068, "asymmetry": 0.69, "isotope": "7Li", "quadrupole_coupling_size_MHz": 0.066, "highest_NQR_line_MHz": 0.035}, "Li2": {"Vzz_1e21_V_per_m2": 0.058, "asymmetry": 0.74, "isotope": "7Li", "quadrupole_coupling_size_MHz": 0.056, "highest_NQR_line_MHz": 0.031}, "Cr1": {"Vzz_1e21_V_per_m2": -3.32, "asymmetry": 0.84, "isotope": "53Cr", "quadrupole_coupling_size_MHz": 12.0, "highest_NQR_line_MHz": 6.7}, "Cr2": {"Vzz_1e21_V_per_m2": -1.77, "asymmetry": 0.76, "isotope": "53Cr", "quadrupole_coupling_size_MHz": 6.42, "highest_NQR_line_MHz": 3.51}, "V1": {"Vzz_1e21_V_per_m2": -4.47, "asymmetry": 0.86, "Vzz_axis": "at 54° to its shortest bond (to O)", "isotope": "51V", "quadrupole_coupling_size_MHz": 5.62, "highest_NQR_line_MHz": 1.11}, "V2": {"Vzz_1e21_V_per_m2": 7.88, "asymmetry": 0.26, "Vzz_axis": "at 15° to its shortest bond (to O)", "isotope": "51V", "quadrupole_coupling_size_MHz": 9.9, "highest_NQR_line_MHz": 2.11}, "O1": {"Vzz_1e21_V_per_m2": -1.65, "asymmetry": 0.79, "isotope": "17O", "quadrupole_coupling_size_MHz": 1.02, "highest_NQR_line_MHz": 0.279}, "O2": {"Vzz_1e21_V_per_m2": 1.01, "asymmetry": 0.64, "isotope": "17O", "quadrupole_coupling_size_MHz": 0.628, "highest_NQR_line_MHz": 0.176}, "O3": {"Vzz_1e21_V_per_m2": -1.63, "asymmetry": 0.67, "isotope": "17O", "quadrupole_coupling_size_MHz": 1.01, "highest_NQR_line_MHz": 0.281}, "O4": {"Vzz_1e21_V_per_m2": -2.2, "asymmetry": 0.55, "isotope": "17O", "quadrupole_coupling_size_MHz": 1.36, "highest_NQR_line_MHz": 0.388}, "O5": {"Vzz_1e21_V_per_m2": -1.18, "asymmetry": 0.03, "isotope": "17O", "quadrupole_coupling_size_MHz": 0.732, "highest_NQR_line_MHz": 0.22}, "O6": {"Vzz_1e21_V_per_m2": -1.45, "asymmetry": 0.77, "isotope": "17O", "quadrupole_coupling_size_MHz": 0.896, "highest_NQR_line_MHz": 0.246}}}, "structure": {"cell": {"a": 5.044, "b": 5.899, "c": 7.681, "alpha": 77.89, "beta": 76.82, "gamma": 73.98}, "sites": [["Li", "2i", 0.0043, 0.1721, 0.3299], ["Li", "2i", 0.5025, 0.3337, 0.1647], ["Cr", "1a", 0, 0, 0], ["Cr", "2i", 0.0026, 0.3298, 0.6701], ["V", "1h", 0.5, 0.5, 0.5], ["V", "2i", 0.4925, 0.1707, 0.8266], ["O", "2i", 0.2336, 0.3638, 0.4221], ["O", "2i", 0.2391, 0.0158, 0.7609], ["O", "2i", 0.2583, 0.8231, 0.3967], ["O", "2i", 0.2547, 0.6937, 0.0916], ["O", "2i", 0.2621, 0.4839, 0.7391], ["O", "2i", 0.2735, 0.1407, 0.0699]], "relaxed_in": "r²SCAN+U (U = 1 eV on Cr and 1 eV on V)", "starting_structure": "a calculated one from the Materials Project"}, "ground_state": {"method": "r²SCAN+U", "program": "dft", "energy_above_hull_meV_per_atom": 61, "magnetic_order": "ferrimagnetic", "kind_of_order_is_decided_in_this_method": false}, "notes_on_the_results": {"notes": ["By Löwdin's projections, V1's d orbitals hold 3.30 electrons, and dxy + dx²−y² − (dxz + dyz)/2 − dz² is −0.37, with z along the axis of Vzz; V2's d orbitals hold 3.21 electrons, and dxy + dx²−y² − (dxz + dyz)/2 − dz² is +0.59, with z along the axis of Vzz. These counts move charge from anions to cations, so they compare only between sites with like neighbours, and to about 0.03 electron. A positive imbalance makes Vzz more positive, but uneven p orbitals, which aren't counted, often outweigh it.", "Where the asymmetry is near 1, Vzz's sign and axis say little.", "The remaining notes are on the crystal's structure and ground state.", "The magnetic order is undecided, since the lowest states are too close to rank with confidence.", "The electrons with a U may settle in several states, and this is the lowest that a search found in this cell."]}, "run_times": {"this_property": ["r²SCAN+U single point with electric field gradients (22 atoms, 224 k-points, spin-polarised): 2.7 min on 16 vCPUs (Intel Xeon).", "r²SCAN+U single point (22 atoms, 224 k-points, spin-polarised): 2.4 min on 16 vCPUs (Intel Xeon).", "Together these used 81 vCPU-minutes."]}}